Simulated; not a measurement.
{"formula": "BaZnSi", "space_group": "P6_3/mmc", "property": "phonon-limited electrical resistivity", "method": {"name": "Harmonic phonons and their coupling to the electrons by linear response in r²SCAN, without spin–orbit coupling, and then the Boltzmann equation, whose result our own script scales to the converged plasma energy", "program": "dft", "known_error": "In our tests it gave 0.35 to 1.6 times the measured resistivities of 37 compounds, and typically 0.85 times."}, "notes": ["The mesh of phonons stands for a supercell 13 Å wide. The electrons' smearing of 0.4 eV, with which the phonons were calculated, can hide a weak charge-density wave. For the sums over the Fermi surface, the phonons and their coupling were interpolated onto a much denser mesh.", "The resistivity that is given without an axis is the inverse of the conductivity's mean over directions, the mean free path is a mean too, and the plasma energy a root mean square.", "The wire is a square one along the best of three directions at right angles, whose walls scatter every electron diffusely. Wires in other directions may differ: in our two tests on cubic metals, they gave up to 7% more in NiAl, and about twice as much in ReO₃.", "In our tests on 20 superconductors, λ in r²SCAN was typically 1.5 times the value inferred from experiment."], "caution": "Some of these results are doubtful; see the notes after them.", "structure": {"cell": {"a": 4.351, "c": 9.844}, "sites": [["Ba", "2a", 0, 0, 0], ["Zn", "2c", "1/3", "2/3", 0.25], ["Si", "2d", "1/3", "2/3", 0.75]], "relaxed_in": "r²SCAN", "starting_structure": "a measured one from the Crystallography Open Database"}, "values": {"resistivity_300K_microohm_cm": 60, "resistivity_by_axis_300K_microohm_cm": {"a": 47, "c": 140}, "resistivity_rise_300K_percent_per_K": 0.37, "resistivity_77K_microohm_cm": 9.4, "resistivity_of_8nm_wire_along_best_of_three_axes_300K_microohm_cm": 87, "current_weighted_mean_free_path_300K_nm": 9.9, "drude_lifetime_300K_fs": 19, "electronic_thermal_conductivity_by_wiedemann_franz_300K_W_per_m_K": 12, "plasma_energy_eV": 2.1, "plasma_energy_by_axis_eV": {"a": 2.4, "c": 1.3}, "root_mean_square_fermi_speed_1e6_m_per_s": 0.47, "states_of_both_spins_at_fermi_level_per_eV_per_atom": 0.21, "electron_phonon_coupling_lambda": 0.22, "transport_electron_phonon_coupling": 0.23, "phonon_energy_below_which_half_of_the_transport_coupling_lies_meV": 18, "phonon_energy_below_which_half_of_the_resistivity_at_77K_lies_meV": 12}, "ground_state": {"method": "r²SCAN", "program": "dft", "energy_above_hull_meV_per_atom": 0, "magnetic_order": "none"}, "notes_on_the_results": {"notes": ["In μΩ cm, the resistivity is 1207 times the transport coupling, λ_tr, over the square of the plasma energy in eV, times 0.95 for how fully 300 K excites the phonons, and times 0.98 for the rest: the current favours the states that scatter least, and the bands change within kT of the Fermi level. The rise with temperature and the value at 77 K are by Ziman's formula, which at 77 K lay 10 to 80% above the full Boltzmann equation in our tests.", "The mean free path isn't scaled to the converged plasma energy, and its convergence with the mesh for the Fermi surface wasn't checked. With an eighth of the points on the mesh for the Fermi surface, the resistivity comes out within 1%, and the wire's differs by under 1%. The full mesh's density of states is within 3% of the converged one. The phonons' own mesh wasn't refined. At q = (0.5, 0, 0) and q = (0.5, 0, 0.5) in the reciprocal axes of the cell that is given, where a distortion would double the primitive cell, the phonons are merely interpolated, so an instability there could be missed."]}, "run_times": {"this_property": ["r²SCAN single point, 2 runs (6 atoms): 10 s (81 k-points) and 22 s (720 k-points) on 4 vCPUs (Intel Xeon).", "r²SCAN relaxation (6 atoms, 324 k-points, 2 steps): 8 s on 4 vCPUs (Intel Xeon).", "r²SCAN DFPT electron–phonon coupling with its ground state, Boltzmann resistivity and Eliashberg equations (6 atoms, 486 k-points, 18-point q-mesh, 9,216-point fine k- and q-mesh): 13 min on 60 vCPUs (Intel Xeon).", "Together these used 13 vCPU-hours."]}}